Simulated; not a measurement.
{"formula": "Ti4MnSb2", "space_group": "I4/mcm", "property": "magnetic ground state among collinear orders", "method": {"name": "r²SCAN", "program": "dft", "known_error": "On metals of V to Ni other than oxides and halides in our tests, it told rightly whether a magnet has a net moment or is an antiferromagnet in 82 of 96, made strong magnets' net moments 14% too large on average, and gave moments to 13 of 22 that have no magnetic order. Its competing phases and elements may have used any of our builds. Put on one zero, their energies agreed within 0.13 meV per atom in nine of ten, but about one magnetic run in fifty ended in another state."}, "notes": ["The moments are spins alone, and a site's is that within a sphere whose radius is about 0.4 of its atom's shortest bond.", "The values with spin–orbit coupling rest on a further run, with no atom moved and the spins started along c. All the others leave it out.", "The polarisation is averaged over about 0.1 eV.", "Moments that are too large can reverse the polarisation's sign, as they do in iron.", "In our tests r²SCAN made most magnetic metals' net moments too large, a few by over half. A weak moment can be several times too large, and even a large one may not be real."], "caution": "Some of these results are doubtful; see the notes after them.", "structure": {"cell": {"a": 10.359, "c": 4.985}, "sites": [["Ti", "16k", 0.0826, 0.2022, 0], ["Mn", "4a", 0, 0, 0.25], ["Sb", "8h", 0.1448, 0.6448, 0]], "relaxed_in": "r²SCAN", "starting_structure": "a calculated one, made by putting other elements into a structure from the Materials Project or the Crystallography Open Database and relaxing it with the learned potential PET-OMat"}, "values": {"magnetic_order": "ferrimagnetic", "kind_of_order_is_decided_in_this_method": true, "net_moment_μB_per_formula_unit": 0.91, "magnetisation_T": 0.08, "site_moments_μB": {"Ti": 0.62, "Mn": -2.36, "Sb": -0.06}, "spin_polarisation_at_fermi_level_percent": 52, "with_spin_orbit": {"sizes_of_spin_moments_μB": {"Ti": 0.61, "Mn": 2.36}, "net_spin_moment_μB_per_formula_unit": 0.89}, "without_it_on_the_same_k_points": {"sizes_of_spin_moments_μB": {"Ti": 0.61, "Mn": 2.36}, "net_spin_moment_μB_per_formula_unit": 0.88}, "list_of_orders": [{"order": "parallel spins on Mn with Ti opposed", "energy_meV_per_magnetic_atom": 0}, {"order": "spins opposed in none of the Mn–Mn pairs at 2.49 Å and 1/4 at 7.32 Å", "energy_meV_per_magnetic_atom": 16.7}, {"order": "spins opposed in none of the Mn–Mn pairs at 2.49 Å and half at 7.32 Å", "energy_meV_per_magnetic_atom": 34}, {"order": "spins opposed in none of the Mn–Mn pairs at 2.49 Å and all at 7.32 Å", "energy_meV_per_magnetic_atom": 66}, {"order": "spins opposed in all of the Mn–Mn pairs at 2.49 Å and none at 7.32 Å", "energy_meV_per_magnetic_atom": 306}]}, "ground_state": {"method": "r²SCAN", "program": "dft", "energy_above_hull_meV_per_atom": 24}, "notes_on_the_results": {"notes": ["By their coarse meshes of k-points, the list's energies can be several meV off.", "No state is clearly lower than this one, of those found from 15 collinear starts. The list's distances and energies, per Mn, are from rougher runs with fewer k-points, on the structure relaxed from parallel spins. With the two compared states relaxed and with the full k-points, the best other state of short period whose large spins aren't parallel (spins opposed in none of the pairs at 2.49 Å and half at 7.32 Å) lies 31 meV per Mn higher. An order that turns over less often, as with two layers up and two down, or unevenly, as with one spin in four, lies closer to parallel spins, at +14.7 meV per Mn with the full k-points, but isn't counted as the best other state. The list leaves out further states, from +230 up.", "It isn't a half-metal: the minority spin has a gap of 0.11 eV, but the Fermi level lies 0.14 eV above it."]}}